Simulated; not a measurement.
{"formula": "ScTi2Zn6", "space_group": "P6/mmm", "property": "magnetic ground state among collinear orders", "method": {"name": "r²SCAN", "program": "dft", "known_error": "On metals with no moment on V to Ni or in an f shell in our tests, it told rightly whether a magnet has a net moment or is an antiferromagnet in 4 of 7, gave moments to 7 of 18 that have no magnetic order, and made weak magnets' moments several times too large. Its competing phases and elements may have used any of our builds. Put on one zero, their energies agreed within 0.13 meV per atom in nine of ten, but about one magnetic run in fifty ended in another state."}, "notes": ["The moments are spins alone, and a site's is that within a sphere whose radius is about 0.4 of its atom's shortest bond.", "r²SCAN can give a metal moments that are too large, or that the real one lacks, and can choose the wrong order."], "caution": "Some of these results are doubtful; see the notes after them.", "values": {"magnetic_order": "antiferromagnetic", "kind_of_order_is_decided_in_this_method": true, "net_moment_μB_per_formula_unit": 0.0, "site_moments_μB": {"Ti": [0.77, -0.77]}, "list_of_orders": [{"order": "the ground state's order (spins opposed in none of the Ti–Ti pairs at 2.97 Å and all at 4.27 Å)", "energy_meV_per_magnetic_atom": -18.4}, {"order": "spins opposed in none of the Ti–Ti pairs at 2.97 Å and 2/3 at 4.27 Å", "energy_meV_per_magnetic_atom": -1.7}, {"order": "parallel spins", "energy_meV_per_magnetic_atom": 0}, {"order": "spins opposed in none of the Ti–Ti pairs at 2.97 Å and 1/3 at 4.27 Å", "energy_meV_per_magnetic_atom": 5.9}, {"order": "spins opposed in all of the Ti–Ti pairs at 2.97 Å and 2/3 at 4.27 Å (0.3 μB on Ti)", "energy_meV_per_magnetic_atom": 38}]}, "structure": {"cell": {"a": 7.38, "c": 2.983}, "sites": [["Sc", "1a", 0, 0, 0], ["Ti", "2c", "1/3", "2/3", 0], ["Zn", "6k", 0.3366, 0, 0.5]], "relaxed_in": "r²SCAN", "starting_structure": "a calculated one from the Alexandria database"}, "ground_state": {"method": "r²SCAN", "program": "dft", "energy_above_hull_meV_per_atom": 47}, "notes_on_the_results": {"notes": ["By their coarse meshes of k-points, the list's energies can be several meV off.", "Spins are parallel out to 2.98 Å, and opposed in all of the Ti–Ti pairs at 4.26 Å and in all at 5.20 Å. The spins form alternating (100) layers, 2.1 to 4.3 Å apart.", "This is the lowest state found from ten collinear starts. The list's distances and energies, per Ti, are from rougher runs with fewer k-points, on the structure relaxed from parallel spins. With the two compared states relaxed and with the full k-points, this state lies 20 meV per Ti below parallel spins. The list leaves out further states, from +41 up."]}}